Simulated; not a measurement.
{"formula": "Co6Ga5Ge", "space_group": "Cmmm", "property": "electric field gradients and quadrupole couplings", "method": {"name": "r²SCAN", "program": "dft", "known_error": "In our tests on 74 crystals, none a known magnet or with a U, 83 quadrupole couplings lay typically 10% from the measured ones, but small ones can be far off, and in four salts with nearly degenerate d orbitals Fe's Mössbauer splittings were mostly 1.6 to 3 times too large."}, "notes": ["The gradients are for atoms at rest. Vzz is the tensor's principal value of largest size. A coupling is the size of eQVzz/h, for the isotope's tabulated quadrupole moment Q (Stone, IAEA, INDC(NDS)-0833, 2021). A site's number counts its element's sites in the structure's order.", "The gradients are those of the magnetic state, whose order, uneven filling of the orbitals or slight distortion can give a site a gradient or an asymmetry that the structure's symmetry forbids. Where it makes a site's atoms differ, the largest is given. An NQR line leaves out the hyperfine field of that order, which would split it.", "The remaining notes are on the crystal's structure and ground state.", "r²SCAN puts the magnetic metals Cr, Fe and Co too low in energy beside many of their compounds, so one that has been made can seem unstable, most of all where that element is among its competing phases.", "r²SCAN can give a metal moments that are too large, or that the real one lacks, and can choose the wrong order."], "caution": "Some of these results are doubtful; see the notes after them.", "values": {"sites": {"Co1": {"Vzz_1e21_V_per_m2": -2.13, "asymmetry": 0.05, "isotope": "59Co", "quadrupole_coupling_size_MHz": 21.6, "highest_NQR_line_MHz": 4.64}, "Co2": {"Vzz_1e21_V_per_m2": -2.17, "asymmetry": 0.41, "isotope": "59Co", "quadrupole_coupling_size_MHz": 22.0, "highest_NQR_line_MHz": 4.63}, "Ga1": {"Vzz_1e21_V_per_m2": -1.76, "asymmetry": 0.43, "Vzz_axis": "at 38° to its shortest bond (to Co)", "isotope": "69Ga", "quadrupole_coupling_size_MHz": 7.28, "highest_NQR_line_MHz": 3.75}, "Ga2": {"Vzz_1e21_V_per_m2": 0.98, "asymmetry": 0.02, "Vzz_axis": "at 72° to its shortest bond (to Co)", "isotope": "69Ga", "quadrupole_coupling_size_MHz": 4.07, "highest_NQR_line_MHz": 2.03}, "Ga3": {"Vzz_1e21_V_per_m2": 1.09, "asymmetry": 0.96, "Vzz_axis": "towards a neighbouring Ga", "isotope": "69Ga", "quadrupole_coupling_size_MHz": 4.49, "highest_NQR_line_MHz": 2.57}, "Ge": {"Vzz_1e21_V_per_m2": 0.94, "asymmetry": 0.31, "isotope": "73Ge", "quadrupole_coupling_size_MHz": 4.47, "highest_NQR_line_MHz": 0.739}}}, "structure": {"cell": {"a": 4.02, "b": 12.071, "c": 5.783}, "sites": [["Co", "4k", 0, 0, 0.2574], ["Co", "8n", 0, 0.3363, 0.2515], ["Ga", "2b", 0.5, 0, 0], ["Ga", "4i", 0, 0.1667, 0], ["Ga", "4j", 0, 0.1702, 0.5], ["Ge", "2c", 0.5, 0, 0.5]], "relaxed_in": "r²SCAN", "starting_structure": "a calculated one from the Alexandria database"}, "ground_state": {"method": "r²SCAN", "program": "dft", "energy_above_hull_meV_per_atom": 24, "magnetic_order": "antiferromagnetic"}, "notes_on_the_results": {"notes": ["By Löwdin's projections, Ga1's p orbital along the axis of Vzz holds 0.83 electrons, and the two across it 0.81 each on average; Ga2's p orbital along the axis of Vzz holds 0.80 electrons, and the two across it 0.82 each on average; Ga3's p orbital along the axis of Vzz holds 0.79 electrons, and the two across it 0.83 each on average. These counts move charge from anions to cations, so they compare only between sites with like neighbours, and to about 0.03 electron. In our tests an imbalance of under 0.2 electron followed the gradient poorly.", "At Co1, Co2 and Ge, a coarser mesh of k-points may change the gradient by up to a quarter, or by 0.04 × 10²¹ V/m² where it is small.", "Where the asymmetry is near 1, Vzz's sign and axis say little.", "The remaining notes are on the crystal's structure and ground state.", "In its magnetic order, a distortion strains the crystal by up to 1.7%, which is averaged out in the structure that is given."]}, "run_times": {"this_property": ["r²SCAN single point with electric field gradients, 2 runs (24 atoms, spin-polarised): 2.8 min (288 k-points) and 7.9 min (672 k-points) on 16 vCPUs (Intel Xeon).", "r²SCAN single point (24 atoms, 288 k-points, spin-polarised): 2.7 min on 16 vCPUs (AMD EPYC).", "Together these used 3.6 vCPU-hours."]}}